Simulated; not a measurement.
{"formula": "Hf3Pd4P3", "space_group": "Pnma", "property": "surface energy and work function", "of": {"face": "(1 0 1)", "termination": "Pd (out of PdP), with Hf at 0.30 Å, Pd at 0.44 Å, P (out of PdP) at 1.11 Å and PdP at 1.69 Å beneath it as cut"}, "method": {"name": "r²SCAN on a slab", "program": "dft", "known_error": "In our r²SCAN tests, work functions were 0.2 eV too low on average and up to 0.7 (37 faces of 16 crystals), and five elements' mean surface energies within 21% of measurement; compounds' are untested."}, "notes": ["The surface stress is rough: in our test on one face of a metal, it went from 0.8 to 1.9 N/m with the mesh and the thickness.", "The cut isn't flat, but goes round some atoms.", "The slab is bare and stoichiometric. A learned potential (PET-OMat) chose its cut and starting positions, from which r²SCAN relaxed it. A reconstruction may have been missed, and no other thickness was tried.", "The values leave out spin–orbit coupling."], "caution": "Some of these results are doubtful; see the notes after them.", "values": {"surface_energy_J_per_m2": 1.73, "work_function_eV": 3.99, "tensile_surface_stress_averaged_over_directions_N_per_m": 2.3, "outer_atoms_move_out_from_slab_middle_A": {"Pd": -0.35}}, "structure": {"cell": {"a": 16.397, "b": 3.785, "c": 10.002}, "sites": [["Hf", "4c", 0.0479, 0.25, 0.1179], ["Hf", "4c", 0.2395, 0.25, 0.9779], ["Hf", "4c", 0.4389, 0.25, 0.0878], ["Pd", "4c", 0.0805, 0.25, 0.8181], ["Pd", "4c", 0.1285, 0.25, 0.3821], ["Pd", "4c", 0.2939, 0.25, 0.2682], ["Pd", "4c", 0.3244, 0.25, 0.6896], ["P", "4c", 0.1769, 0.25, 0.6094], ["P", "4c", 0.3861, 0.25, 0.4663], ["P", "4c", 0.4567, 0.25, 0.8205]], "relaxed_in": "r²SCAN", "starting_structure": "a measured one from the Crystallography Open Database", "slab": {"atoms": 80, "thickness_A": 17.1, "surface_cell": {"a": 3.78, "b": 19.21, "gamma": 90.0}}}, "ground_state": {"method": "r²SCAN", "program": "dft", "energy_above_hull_meV_per_atom": 26, "magnetic_order": "none"}, "notes_on_the_results": {"notes": ["Relaxing moves P atoms by up to 1.7 Å, so the values are of a face that has rearranged, and may no longer end as it was cut.", "The cut breaks 27.5 Hf–Pd (2.88 to 3.20 Å), 8.3 Hf–Hf (3.27 to 3.44 Å), 8.3 Hf–P (2.69 to 2.71 Å), 8.3 Pd–P (2.41 to 2.62 Å) and 5.5 Pd–Pd (2.84 Å) bonds per nm², for the two new faces together.", "Another cut of this face gives 1.59 J/m², as the mean of its two sides.", "Another cut of this face gives 1.72 J/m², as the mean of its two sides."]}, "run_times": {"this_property": ["The learned potential PET-OMat, first guess at the structure, which DFT may not use (40 atoms): 9 s on 4 vCPUs (Intel Xeon).", "The learned potential PET-OMat, screening and relaxations of candidate slabs, 5 runs: from 57 s (at most 112 atoms, 1 face) to 3.3 min (at most 121 atoms, 9 faces) on 16 vCPUs (AMD EPYC), summing to 9.3 min.", "r²SCAN relaxation in a fixed cell, 5 runs (cell with vacuum, 6 steps): from 1.8 min (40 atoms, 40 k-points) to 10 min (80 atoms, 20 k-points) on 16 vCPUs (Intel Xeon), summing to 30 min.", "r²SCAN single point, 8 runs: from 93 s (40 atoms, 90 k-points, cell with vacuum) to 6.6 min (80 atoms, 45 k-points, cell with vacuum) on 16 vCPUs (Intel Xeon), summing to 28 min.", "Together these used 18 vCPU-hours.", "These runs were for 5 cuts of its faces together."]}}